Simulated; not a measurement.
{"property": "how strain changes a hop's barrier", "host": "wurtzite BeO", "formula": "BeO", "defect": "an interstitial H", "symbol": "H_i", "method": "Plane-wave PAW DFT, in a supercell of 224 sites with one k-point away from Γ, Gaussian smearing of 0.01 eV and no symmetry, at 0 K and without vibrations, dispersion or spin–orbit coupling. The starts are the lowest form and the highest saddle of the lowest path for long-range travel that a search with elastic bands had found in r²SCAN, without strain and with an older build. r²SCAN relaxed the atoms to 0.005 eV/Å without strain, and to 0.01 at each strain of the series. The saddle, to twice those forces, came from a minimum-mode search that tested its curvature and order once but not its ends, and was mostly followed by relaxations across that mode and our own Newton steps along it. HSE06 and PBEsol each moved the atoms again, without strain. Each method has its own lattice and elastic constants, and its cutoff's middle is 570 eV in r²SCAN, 510 eV in HSE06 and 510 eV in PBEsol. Each relaxed cell was searched for lower electronic states. A strained one starts from the unstrained structure and magnetic order, so another form may come lower under strain. Dipoles come from the stress less the perfect supercell's, averaged over the defect's own symmetry. Charged formation energies have Kumagai and Oba's correction, with r²SCAN's static permittivity and its slope in the strain. Their dipoles take the band edge's own slope, in place of the program's estimated offset. A barrier is a plain difference of energies.", "known_error": "This kind missed its check against measurements. The main methods missed five measured migration volumes, all small, by 93% of their mean size on average. Only one was in a host with a gap, germanium, where r²SCAN has the right sign but over twice the size. No saddle's anisotropy was checked. A migration volume can depend on the supercell's size, mostly in oxides and Ge. In r²SCAN a larger supercell changed 13 of 77 migration volumes by over 10% and 0.5 Å³, with a median of 19% among those. Ten of them were among the 32 in oxides, and two among the five in Ge.", "definitions": "Strain and stress are positive in tension. The conventional cell's a lies along x and its b in the plane of x and y, and tensors are listed as xx, yy, zz, yz, xz and xy. The elastic dipole is minus the formation energy's slope in the strain, with the atoms' chemical potentials fixed. The relaxation volume is that energy's slope in the pressure, where 1 Å³ is 6.24 meV/GPa. It's the crystal's change of volume at a fixed number of sites. An atom's listed neighbours are only its nearest, and may leave out bonds that are over about a tenth longer. A charged defect's values depend on where its electrons go, and have the Fermi level tied to the valence band's top unless they name the conduction band. Where a strain splits either edge, dipoles and slopes take its mean. The barrier is the saddle's energy over the lowest form's, which needn't lie beside it, and leaves out the defect's formation. The migration dipole is the saddle's less the mean over the lowest form's orientations, and a positive migration volume means that pressure raises the barrier. Under biaxial strain the crystal is a film on the named plane with a free face, and under uniaxial stress a bar along the named direction with free sides, both by linear elasticity. Slopes are for the printed orientation under each equivalent plane or direction. The series takes at each sign the one that lowers the energy most, as if the defect could turn, and does so for the form and the saddle separately, so it gives the easiest copy of this hop, which needn't be enough for long-range travel. The barrier's slopes hold only while a strain splits the lowest form's orientations by less than kT.", "notes": ["This charge needn't be the stable one at a given Fermi level.", "Without strain, one such path runs only within one plane, or any equivalent one, and the search found none as low that spreads further."], "host_crystal": {"space_group": "P6_3mc", "a_b_c_Å": {"r²SCAN": [2.691, 2.691, 4.371], "HSE06": [2.684, 2.684, 4.357], "PBEsol": [2.692, 2.692, 4.371]}, "volume_per_atom_Å3": {"r²SCAN": 6.85, "HSE06": 6.8, "PBEsol": 6.86}, "bulk_modulus_GPa": {"r²SCAN": 225, "HSE06": 228, "PBEsol": 217}, "elastic_constants_in_r²SCAN_GPa": {"C11": 462, "C12": 125, "C13": 87, "C33": 501, "C44": 149, "C66": 168}, "band_gap_eV": {"r²SCAN": 8.56, "HSE06": 9.65, "PBEsol": 7.52}, "gap_under_pressure_meV_per_GPa": {"r²SCAN": 49.3, "HSE06": 50.0, "PBEsol": 48.1}}, "lowest_form": {"charge": -1, "net_spin_μB": 0, "structure_in_r²SCAN": {"point_group_within_0.1_Å": "3m", "in_words": "One H lies between the sites, with 3 Be at 1.43 Å.", "nearest_atoms_Å": ["H 0.00 0.00 0.00", "Be 0.00 1.34 -0.47", "Be 1.17 -0.67 -0.47", "Be -1.17 -0.67 -0.47"]}, "Bader_charges_and_volumes_in_r²SCAN": "H -0.84 e and 4.4 Å³; the perfect host's Be +1.76 e and 1.4 Å³; the perfect host's O -1.76 e and 12.3 Å³", "elastic_dipole_eV": {"r²SCAN": [9.9, 9.9, 8.1, 0.0, 0.0, 0.0], "HSE06": [10.0, 10.0, 8.3, 0.0, 0.0, 0.0], "PBEsol": [9.6, 9.6, 7.2, 0.0, 0.0, 0.0]}, "relaxation_volume_Å3": {"r²SCAN": 6.6, "HSE06": 6.6, "PBEsol": 6.5}, "relaxation_volume_with_the_Fermi_level_at_the_conduction_band_Å3": {"r²SCAN": -1.3, "HSE06": -1.4, "PBEsol": -1.2}}, "saddle": {"charge": -1, "net_spin_μB": 0, "structure_in_r²SCAN": {"point_group_within_0.1_Å": "m", "in_words": "One H lies between the sites, with 1 Be at 1.26 Å and 1 Be at 1.45 Å. One O lies between the sites, with 4 Be at 1.54 to 1.66 Å and 1 H at 1.79 Å. A site of O, which in the perfect crystal has 4 neighbours at a mean 1.65 Å, is empty, with 1 Be at 1.48 Å, 2 Be at 1.76 Å and 1 Be at 1.97 Å from its middle. The host's other largest moves are Be by 0.35 Å and O by 0.31 Å.", "nearest_atoms_Å": ["O -0.29 0.17 0.79", "H 0.43 -0.25 -0.80", "Be -0.01 0.01 -1.96", "Be 1.09 -0.63 0.44", "Be -0.17 1.71 0.69", "Be -1.56 -0.70 0.69", "Be -0.16 0.09 2.44", "O 1.36 -0.78 -2.44"]}, "Bader_charges_and_volumes_in_r²SCAN": "H -0.80 e and 5.9 Å³; O -1.75 e and 11.2 Å³", "elastic_dipole_eV": {"r²SCAN": [12.0, 11.9, 19.4, 2.8, -4.8, -0.1], "HSE06": [12.0, 12.0, 19.8, 2.7, -4.7, 0.0], "PBEsol": [11.8, 11.7, 17.4, 2.4, -4.2, 0.0]}, "relaxation_volume_Å3": {"r²SCAN": 10.3, "HSE06": 10.3, "PBEsol": 10.0}, "relaxation_volume_with_the_Fermi_level_at_the_conduction_band_Å3": {"r²SCAN": 2.4, "HSE06": 2.3, "PBEsol": 2.3}}, "hop": {"largest_moves_between_its_ends": "H by (-1.3, -2.3, 0.0) Å", "barrier_eV": {"r²SCAN": 1.38, "HSE06": 1.37, "PBEsol": 1.35}, "migration_dipole_eV": {"r²SCAN": [2.1, 2.0, 11.3, 2.8, -4.8, -0.1], "HSE06": [2.1, 2.0, 11.5, 2.7, -4.7, 0.0], "PBEsol": [2.2, 2.2, 10.2, 2.4, -4.2, 0.0]}, "migration_volume_Å3": {"r²SCAN": 3.7, "HSE06": 3.6, "PBEsol": 3.6}, "slopes_of_the_barrier": {"meV_per_%_of_biaxial_strain": {"(0 0 1)": {"r²SCAN": -2, "HSE06": 1, "PBEsol": -5}}, "meV_per_%_of_strain_under_uniaxial_stress": {"[1 0 0], [0 1 0]": {"r²SCAN": -1, "HSE06": 0, "PBEsol": -2}, "[1 1 0]": {"r²SCAN": 0, "HSE06": 1, "PBEsol": -1}}}, "classical_rates_with_an_assumed_prefactor_of_1e13_per_s": {"at_400_°C": {"log10_of_hops_per_s": {"r²SCAN": 2.7, "HSE06": 2.8, "PBEsol": 2.9}, "factor_at_1_GPa_of_pressure": {"r²SCAN": 0.67, "HSE06": 0.68, "PBEsol": 0.68}, "range_of_the_methods_in_decades": 0.2}}}, "agreement_of_the_methods": "Each of the defect's volumes and slopes has 3 methods. Of the 5 that aren't close to zero, they agree on every sign, and their range is a median 3% of the largest size.", "series_in_r²SCAN": {"hydrostatic_pressure": {"volume_change_%": [-1.5, 0.0, 1.5], "pressure_GPa": [3.47, 0.0, -3.27], "lowest_form": {"mean_distance_from_H_to_its_3_nearest_Be_Å": [1.421, 1.425, 1.429]}, "saddle": {"mean_distance_from_H_to_its_1_nearest_Be_Å": [1.26, 1.265, 1.271]}, "barrier_eV": [1.454, 1.377, 1.3]}, "biaxial_strain_on_(0 0 1)": {"strain_%": [-2.0, -1.0, 0.0, 1.0, 2.0], "stress_GPa": [-12.19, -5.82, 0.0, 5.32, 10.16], "volume_change_per_unit_strain": 1.65, "lowest_form": {"mean_distance_from_H_to_its_3_nearest_Be_Å": [1.414, 1.42, 1.425, 1.429, 1.434]}, "saddle": {"mean_distance_from_H_to_its_1_nearest_Be_Å": [1.255, 1.26, 1.265, 1.272, 1.278]}, "barrier_eV": [1.38, 1.378, 1.377, 1.375, 1.37]}, "uniaxial_stress_along_[1 0 0]_unless_another_is_named": {"strain_%": [-1.0, 0.0, 1.0], "stress_GPa": [-4.33, 0.0, 4.08], "volume_change_per_unit_strain": 0.62, "lowest_form": {"mean_distance_from_H_to_its_3_nearest_Be_Å": [1.423, 1.425, 1.427]}, "saddle": {"direction": ["[1 1 0]", null, "[1 0 0]"], "mean_distance_from_H_to_its_1_nearest_Be_Å": [1.265, 1.265, 1.268]}, "barrier_eV": [1.375, 1.377, 1.375]}}, "run_times": ["r²SCAN relaxation and search for lower states of the perfect supercell, in the DFT code (224 atoms): 176 s on 8 vCPUs (AMD EPYC).", "r²SCAN relaxation and search for lower states, in the DFT code (225 atoms): 160 s on 8 vCPUs (AMD EPYC).", "r²SCAN relaxations and searches for lower states under strain of the perfect supercell, in the DFT code, 4 runs (224 atoms): 253 to 613 s each on 8 vCPUs (AMD EPYC).", "r²SCAN relaxations and searches for lower states under strain, in the DFT code (225 atoms): 901 s on 8 vCPUs (AMD EPYC).", "r²SCAN saddle search and search for lower states, in the DFT code (225 atoms): 526 s on 8 vCPUs (AMD EPYC).", "r²SCAN saddle searches and searches for lower states under strain, in the DFT code (225 atoms): 1,036 s on 8 vCPUs (AMD EPYC).", "HSE06 relaxation and search for lower states of the perfect supercell, in the DFT code (224 atoms): 24 s on one H200.", "HSE06 relaxation and search for lower states, in the DFT code (225 atoms): 28 s on one H200.", "HSE06 saddle search and search for lower states, in the DFT code (225 atoms): 29 s on one H200.", "PBEsol relaxation and search for lower states of the perfect supercell, in the DFT code (224 atoms): 72 s on 8 vCPUs (AMD EPYC).", "PBEsol relaxation and search for lower states, in the DFT code (225 atoms): 88 s on 8 vCPUs (AMD EPYC).", "PBEsol saddle search and search for lower states, in the DFT code (225 atoms): 104 s on 8 vCPUs (AMD EPYC)."]}